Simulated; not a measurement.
{"formula": "NaMoCl6", "space_group": "P4_2/m", "property": "orbital make-up of the electronic states", "method": {"name": "r²SCAN+U+rVV10 (U = 2.7 eV on Mo), with Löwdin's projections of the states", "program": "our DFT code", "known_error": "In our tests on eleven compounds of Cr to Ni, VASP's U, which acts on other orbitals than our DFT code's, gave the d states 1 to 9 points more of the valence edge, in one made the lowest empty state another band's, and moved the d states' centre up by up to 0.4 eV and the anion's p down by up to 0.6 in the five where those were compared, while another choice of orbitals often changes a share by 10 to 60% of itself."}, "notes": ["Our DFT code projects the states on free atoms' orbitals, made orthogonal by Löwdin's method, and our own script averages over energy, so counts and shares are approximate.", "A shell's centre is the mean energy of the middle 80% of its filled states, over all its element's atoms, and its marks are the means around their 10% and 90% points. Its count includes its share of the bonds, so a formally empty shell has one too.", "Energies are from the valence-band top, and states are counted down to −17 eV. A shell may have gaps between its marks, so its centre is a mean and needn't be a level. Weight in a distant band can pull a mark far out, and the centre too.", "The U lowers the filled states of the shell that it acts on and raises the empty ones, so these figures depend on its size.", "The shares of the highest filled and the lowest empty state are means over any states that are degenerate with them. Those within 0.3 eV can differ, since a flatter band nearby can outweigh that state.", "The rest of the states lies in shells that aren't named, such as most elements' outer s, or in no orbital, as between the atoms. Most metals' empty p shells aren't projected on, so their neighbours' counts and shares take in part of that weight.", "The remaining notes are on the crystal's structure and ground state.", "r²SCAN+U+rVV10 can choose the wrong magnetic order, or give one to a crystal that really has none."], "caution": "The crystal's structure or ground state is in some doubt; see the notes after the results.", "structure": {"cell": {"a": 6.185, "c": 10.525}, "sites": [["Na", "2e", 0, 0, 0.25], ["Mo", "2c", 0, 0.5, 0], ["Cl", "4j", 0.2146, 0.1845, 0], ["Cl", "8k", 0.2247, 0.6497, 0.1549]], "relaxed_in": "r²SCAN+U+rVV10 (U = 2.7 eV on Mo)", "starting_structure": "a calculated one from the Open Quantum Materials Database"}, "values": {"filled_shells": {"Mo 4d": {"electrons_per_atom": 4.4, "centre_eV": null, "lower_mark_eV": null, "upper_mark_eV": -1.3}, "Cl 3p": {"electrons_per_atom": 5.3, "centre_eV": -1.95, "lower_mark_eV": -3.9, "upper_mark_eV": -0.6}}, "shares_within_0.3_eV_of_the_valence_band_top_percent": {"Cl 3p": 64, "Mo 4d": 33, "the rest": 3}, "shares_within_0.3_eV_of_the_conduction_band_bottom_percent": {"Mo 4d": 61, "Cl 3p": 36, "the rest": 3}, "shares_of_the_highest_filled_state_percent": {"Cl 3p": 66, "Mo 4d": 31, "the rest": 2}, "shares_of_the_lowest_empty_state_percent": {"Mo 4d": 66, "Cl 3p": 30, "the rest": 4}}, "ground_state": {"method": "r²SCAN+U+rVV10", "program": "our DFT code", "energy_above_hull_meV_per_atom": 24, "magnetic_order": "antiferromagnetic"}, "notes_on_the_results": {"notes": ["Part of Mo 4d lies far down, among the s bands, which pull its lower mark down to −9.1 eV, and can pull its centre too, which comes out at −3.70 eV, so neither is given as a value.", "The remaining notes are on the crystal's structure and ground state.", "Another structure of this formula, one built by analogy with a form of NaNbCl₆, in space group P2_1/c, lies 10 meV per atom below the crystal.", "The electrons with a U may settle in several states, and this is the lowest that a search found in this cell.", "The gap in r²SCAN+U+rVV10 may be too narrow, but a U on Mo or W can also open a gap in a crystal that is really a metal."]}, "run_times": {"this_property": ["Our DFT code, r²SCAN+U+rVV10 single point with density of states (32 atoms, 3×3×3 k-mesh, 294-point k-mesh for the density of states, spin-polarised): 3.4 min on 16 vCPUs (Intel Xeon)."]}}